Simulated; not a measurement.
{"formula": "U2Ni3CuSi4", "space_group": "P-4m2", "property": "Bader charges", "method": {"name": "r²SCAN, with Bader's analysis of the density", "program": "our DFT code", "known_error": "In our tests on over 100 crystals, our DFT code's and VASP's mean charges of an element differed by 0.01 e in the median, and by about 0.3 e at most, in perchlorates, where our DFT code's match a calculation with all the electrons."}, "notes": ["Sites are numbered by element in the order of the structure's list, and are given only where an element's atoms differ by 0.05 e or more.", "A Bader charge is not an oxidation state: in a salt it's usually smaller, and in an alloy it also counts how the atoms share the space.", "Our own script averages the atoms' charges, and gives any maximum of the density on a bond between two like atoms of a non-metal or metalloid to those atoms.", "Electrons between the atoms, as in an electride, count as an atom's unless the density has a maximum there.", "The values leave out spin–orbit coupling.", "The remaining notes are on the crystal's structure and ground state.", "A partly filled 5f shell has several states in r²SCAN, and a calculation can end in one that is up to 0.1 eV per atom above the lowest, with another gap and another ranking of the magnetic orders. In our tests, r²SCAN's volumes for metals with moments on uranium ran from 4% too small to 7% too large.", "DFT can miss strong correlation in the 5f bands of uranium, so the real states at the Fermi level may be quite different.", "r²SCAN can give a metal moments that are too large, or that the real one lacks, and can choose the wrong order."], "caution": "The crystal's structure or ground state is in some doubt; see the notes after the results.", "values": {"mean_charges_e": {"U": 1.58, "Ni": -0.82, "Cu": -0.4, "Si": -0.08}, "charges_of_unlike_sites_e": {"Ni1": -0.57, "Ni2": -0.94, "Si1": 0.1, "Si2": 0.09, "Si3": -0.26}, "mean_basin_volumes_Å3": {"U": 19.5, "Ni": 13.8, "Cu": 13.2, "Si": 14.2}}, "structure": {"cell": {"a": 4.034, "c": 9.257}, "sites": [["U", "2g", 0, 0.5, 0.2506], ["Ni", "1a", 0, 0, 0], ["Ni", "2g", 0, 0.5, 0.6196], ["Cu", "1b", 0.5, 0.5, 0], ["Si", "1c", 0.5, 0.5, 0.5], ["Si", "1d", 0, 0, 0.5], ["Si", "2g", 0, 0.5, 0.8661]], "relaxed_in": "r²SCAN", "starting_structure": "a calculated one from the Alexandria database"}, "ground_state": {"method": "r²SCAN", "program": "our DFT code", "energy_above_hull_meV_per_atom": 1, "magnetic_order": "antiferromagnetic"}, "notes_on_the_results": {"notes": ["The remaining notes are on the crystal's structure and ground state.", "The ground state's moments on uranium are the spins alone, without the orbital moments that spin–orbit coupling brings. The real moments on uranium, and their order, may be quite different, and in many such metals they vanish."]}, "run_times": {"this_property": ["Our DFT code, r²SCAN single point with Bader charges (20 atoms, 294 k-points, spin-polarised): 2.9 min on 16 vCPUs (AMD EPYC)."]}}